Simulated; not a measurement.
{"formula": "AgFeCr2O8", "space_group": "P-3m1", "property": "lattice thermal conductivity", "of": {"temperature_K": 300}, "method": {"name": "harmonic phonons by finite displacements in r²SCAN+U", "program": "Our DFT code for the forces and phonopy 4.13 for the interpolation, with our own scripts for the force constants and sums", "known_error": "In our tests of r²SCAN, 11 of 136 crystals with a measured structure had an imaginary mode, and in 7 crystals whose lowest mode was at 20i to 73i cm⁻¹, VASP's lay within 9 cm⁻¹ of it."}, "notes": ["The remaining notes are on the crystal's structure and ground state.", "In our tests on oxides, the gap in r²SCAN with a U missed measured ones by 0.5 eV on average, and was about as often too wide as too narrow.", "r²SCAN+U can choose the wrong magnetic order, or give one to a crystal that really has none."], "caution": "Some of these results are doubtful; see the notes after them.", "values": {"conductivity_W_per_m_K": null}, "structure": {"cell": {"a": 5.475, "c": 6.312}, "sites": [["Ag", "1a", 0, 0, 0], ["Fe", "1b", 0, 0, 0.5], ["Cr", "2d", "1/3", "2/3", 0.2261], ["O", "2d", "1/3", "2/3", 0.9751], ["O", "6i", 0.1667, 0.8333, 0.3087]], "relaxed_in": "r²SCAN+U (U = 2.5 eV on Fe and 1 eV on Cr)", "starting_structure": "a calculated one from the Alexandria database"}, "ground_state": {"method": "r²SCAN+U", "program": "our DFT code", "energy_above_hull_meV_per_atom": 27, "magnetic_order": "ferromagnetic", "kind_of_order_is_decided_in_this_method": false}, "notes_on_the_results": {"notes": ["No conductivity was calculated, since the Boltzmann equation needs every phonon to be real.", "There are imaginary modes at 4 of the 4 wavevectors that were calculated. The lowest calculated mode is 80i cm⁻¹ at Γ. It has 93% of its kinetic energy on O. O moves furthest. So the crystal would distort at 0 K, unless zero-point motion prevents it. Heat can make such a structure stable, which harmonic phonons can't show.", "The remaining notes are on the crystal's structure and ground state.", "The magnetic order is undecided, since the lowest states are too close to rank with confidence."]}, "run_times": {"this_property": ["Our DFT code, r²SCAN+U single point (12 atoms, 144 k-points, spin-polarised): 22 s on 4 vCPUs (AMD EPYC).", "Our DFT code, r²SCAN+U single point, 41 runs (spin-polarised): from 12 s (12 atoms, 144 k-points) to 40 s (24 atoms, 72 k-points) on 16 vCPUs (AMD EPYC), summing to 19 min.", "Our DFT code, PBEsol+U single point, 2 runs (12 atoms, spin-polarised): 9 s (72 k-points) and 15 s (288 k-points) on 4 vCPUs (AMD EPYC).", "Our DFT code, PBEsol+U relaxation (12 atoms, 135 k-points, spin-polarised, 7 steps): 9 s on 16 vCPUs (AMD EPYC).", "Our DFT code, PBEsol+U single point with band energies (12 atoms, 288 k-points, bands at 125 k-points, spin-polarised): 12 s on 16 vCPUs (AMD EPYC).", "Our DFT code, PBEsol+U single point with band energies (12 atoms, 288 k-points, bands at 4 k-points, spin-polarised): 16 s on 4 vCPUs (AMD EPYC).", "Our DFT code, PBEsol+U DFPT permittivity and Born charges with their ground state (12 atoms, 288 k-points, further k-points of its own for the field's response, spin-polarised): 35 s on 16 vCPUs (AMD EPYC).", "phonopy, phonon spectrum and thermal properties from given force constants (12 atoms): 4 s on 4 vCPUs (AMD EPYC).", "phonopy, phonon density of states from given force constants (12 atoms): 2 s on 4 vCPUs (AMD EPYC).", "Together these used 5.3 vCPU-hours."]}}